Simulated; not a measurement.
{"series": "Monolayers of NbOI₂'s type, with X and Br", "what_changes": "the element X", "about": "These values are gathered from the members' own records, and the series may have further members that aren't given here. A pair of members is compared in the methods that have both. The methods disagree on it if two put it in opposite orders, each by more than any stated margin, and it's otherwise too close to tell if one is within that margin. Signs are counted likewise. A percentage is null where the mean size is within the margin. Agreement between methods doesn't show that they're right.", "quantities": [{"quantity": "the size of the polarisation along x, in pC/m", "methods_and_checks": ["Plane-wave PAW DFT in VASP, for free-standing layers with static nuclei, each in its method's own structure. Any values in HSE06 or the RPA are instead single points on the r²SCAN+rVV10 structures. Each layer's type of structure is assumed, and it may never have been made in that form. The layer has metal–oxygen chains along x, which halogens bridge along y, in a rectangular cell of 8 atoms. Its polar shift is the metals' along x, from midway between their oxygens. The pairing is the difference between the long and short metal–metal distances along y. The barrier is the top of the path over the polar form, with that form's lattice held. Polarisations, energies and gaps weren't checked against measurements. r²SCAN+rVV10's polar displacements are 21% off those measured in bulk crystals."], "members": [{"member": "NbOBr₂", "r²SCAN+rVV10": 130.0, "r²SCAN": 146.0, "PBEsol": 122.0, "HSE06": 127.0, "LDA": 0.0}, {"member": "TaOBr₂", "r²SCAN+rVV10": 0.0, "r²SCAN": 0.0, "PBEsol": 0.0, "LDA": 0.0}, {"member": "TiOBr₂", "r²SCAN+rVV10": 196.0, "r²SCAN": 205.0, "PBEsol": 193.0, "LDA": 162.0, "HSE06": 193.0}], "agreement": {"margin": 2.0, "all methods": {"on_each_member's_sign": {"agree": 1, "disagree": 0, "too_close_to_tell": 2}, "on_each_pair's_order": {"agree": 2, "disagree": 0, "too_close_to_tell": 1}}, "r²SCAN against r²SCAN+rVV10": {"on_each_member's_sign": {"agree": 2, "disagree": 0, "too_close_to_tell": 1}, "on_each_pair's_order": {"agree": 3, "disagree": 0}, "mean_difference": 8.33, "mean_absolute_difference_as_percent_of_the_mean_size": 7.7, "mean_absolute_difference_in_changes_between_members_as_percent_of_their_mean_size": 8.2}, "PBEsol against r²SCAN+rVV10": {"on_each_member's_sign": {"agree": 2, "disagree": 0, "too_close_to_tell": 1}, "on_each_pair's_order": {"agree": 3, "disagree": 0}, "mean_difference": -3.67, "mean_absolute_difference_as_percent_of_the_mean_size": 3.4, "mean_absolute_difference_in_changes_between_members_as_percent_of_their_mean_size": 4.1}, "LDA against r²SCAN+rVV10": {"on_each_member's_sign": {"agree": 1, "disagree": 0, "too_close_to_tell": 2}, "on_each_pair's_order": {"agree": 2, "disagree": 0, "too_close_to_tell": 1}, "mean_difference": -54.7, "mean_absolute_difference_as_percent_of_the_mean_size": 50.3, "mean_absolute_difference_in_changes_between_members_as_percent_of_their_mean_size": 66.3}, "HSE06 against r²SCAN+rVV10": {"on_each_member's_sign": {"agree": 2, "disagree": 0}, "on_each_pair's_order": {"agree": 1, "disagree": 0}, "mean_difference": -3.0, "mean_absolute_difference_as_percent_of_the_mean_size": 1.8, "mean_absolute_difference_in_changes_between_members_as_percent_of_their_mean_size": 0.0}}}, {"quantity": "the barrier to uniform reversal with the lattice held, in meV per cell", "methods_and_checks": ["Plane-wave PAW DFT in VASP, for free-standing layers with static nuclei, each in its method's own structure. Any values in HSE06 or the RPA are instead single points on the r²SCAN+rVV10 structures. Each layer's type of structure is assumed, and it may never have been made in that form. The layer has metal–oxygen chains along x, which halogens bridge along y, in a rectangular cell of 8 atoms. Its polar shift is the metals' along x, from midway between their oxygens. The pairing is the difference between the long and short metal–metal distances along y. The barrier is the top of the path over the polar form, with that form's lattice held. Polarisations, energies and gaps weren't checked against measurements. r²SCAN+rVV10's polar displacements are 21% off those measured in bulk crystals."], "members": [{"member": "NbOBr₂", "r²SCAN+rVV10": 16.34, "r²SCAN": 26.0, "PBEsol": 11.22, "HSE06": 35.95}, {"member": "TiOBr₂", "r²SCAN+rVV10": 92.34, "r²SCAN": 115.54, "PBEsol": 74.49, "LDA": 33.26, "HSE06": 151.19}], "agreement": {"margin": 0.5, "all methods": {"on_each_member's_sign": {"agree": 2, "disagree": 0}, "on_each_pair's_order": {"agree": 1, "disagree": 0}}, "r²SCAN against r²SCAN+rVV10": {"on_each_member's_sign": {"agree": 2, "disagree": 0}, "on_each_pair's_order": {"agree": 1, "disagree": 0}, "mean_difference": 16.4, "mean_absolute_difference_as_percent_of_the_mean_size": 30.2, "mean_absolute_difference_in_changes_between_members_as_percent_of_their_mean_size": 17.8}, "PBEsol against r²SCAN+rVV10": {"on_each_member's_sign": {"agree": 2, "disagree": 0}, "on_each_pair's_order": {"agree": 1, "disagree": 0}, "mean_difference": -11.5, "mean_absolute_difference_as_percent_of_the_mean_size": 21.1, "mean_absolute_difference_in_changes_between_members_as_percent_of_their_mean_size": 16.8}, "HSE06 against r²SCAN+rVV10": {"on_each_member's_sign": {"agree": 2, "disagree": 0}, "on_each_pair's_order": {"agree": 1, "disagree": 0}, "mean_difference": 39.2, "mean_absolute_difference_as_percent_of_the_mean_size": 72.2, "mean_absolute_difference_in_changes_between_members_as_percent_of_their_mean_size": 51.6}}}, {"quantity": "the energy with no polar shift over the polar form's, on that form's lattice, in meV per cell", "methods_and_checks": ["Plane-wave PAW DFT in VASP, for free-standing layers with static nuclei, each in its method's own structure. Any values in HSE06 or the RPA are instead single points on the r²SCAN+rVV10 structures. Each layer's type of structure is assumed, and it may never have been made in that form. The layer has metal–oxygen chains along x, which halogens bridge along y, in a rectangular cell of 8 atoms. Its polar shift is the metals' along x, from midway between their oxygens. The pairing is the difference between the long and short metal–metal distances along y. The barrier is the top of the path over the polar form, with that form's lattice held. Polarisations, energies and gaps weren't checked against measurements. r²SCAN+rVV10's polar displacements are 21% off those measured in bulk crystals."], "members": [{"member": "NbOBr₂", "r²SCAN+rVV10": 29.09, "r²SCAN": 48.17, "PBEsol": 19.56, "LDA": 0.0, "HSE06": 66.21}, {"member": "TaOBr₂", "r²SCAN+rVV10": 0.0, "r²SCAN": 0.0, "PBEsol": 0.0, "LDA": 0.0}, {"member": "TiOBr₂", "r²SCAN+rVV10": 184.17, "r²SCAN": 230.62, "PBEsol": 146.76, "LDA": 63.9, "HSE06": 304.51}], "agreement": {"margin": 0.5, "all methods": {"on_each_member's_sign": {"agree": 1, "disagree": 0, "too_close_to_tell": 2}, "on_each_pair's_order": {"agree": 2, "disagree": 0, "too_close_to_tell": 1}}, "r²SCAN against r²SCAN+rVV10": {"on_each_member's_sign": {"agree": 2, "disagree": 0, "too_close_to_tell": 1}, "on_each_pair's_order": {"agree": 3, "disagree": 0}, "mean_difference": 21.8, "mean_absolute_difference_as_percent_of_the_mean_size": 30.7, "mean_absolute_difference_in_changes_between_members_as_percent_of_their_mean_size": 25.2}, "PBEsol against r²SCAN+rVV10": {"on_each_member's_sign": {"agree": 2, "disagree": 0, "too_close_to_tell": 1}, "on_each_pair's_order": {"agree": 3, "disagree": 0}, "mean_difference": -15.6, "mean_absolute_difference_as_percent_of_the_mean_size": 22.0, "mean_absolute_difference_in_changes_between_members_as_percent_of_their_mean_size": 20.3}, "LDA against r²SCAN+rVV10": {"on_each_member's_sign": {"agree": 1, "disagree": 0, "too_close_to_tell": 2}, "on_each_pair's_order": {"agree": 2, "disagree": 0, "too_close_to_tell": 1}, "mean_difference": -49.8, "mean_absolute_difference_as_percent_of_the_mean_size": 70.0, "mean_absolute_difference_in_changes_between_members_as_percent_of_their_mean_size": 65.3}, "HSE06 against r²SCAN+rVV10": {"on_each_member's_sign": {"agree": 2, "disagree": 0}, "on_each_pair's_order": {"agree": 1, "disagree": 0}, "mean_difference": 78.7, "mean_absolute_difference_as_percent_of_the_mean_size": 73.8, "mean_absolute_difference_in_changes_between_members_as_percent_of_their_mean_size": 53.7}}}, {"quantity": "the polar shift along x, in Å", "methods_and_checks": ["Plane-wave PAW DFT in VASP, for free-standing layers with static nuclei, each in its method's own structure. Any values in HSE06 or the RPA are instead single points on the r²SCAN+rVV10 structures. Each layer's type of structure is assumed, and it may never have been made in that form. The layer has metal–oxygen chains along x, which halogens bridge along y, in a rectangular cell of 8 atoms. Its polar shift is the metals' along x, from midway between their oxygens. The pairing is the difference between the long and short metal–metal distances along y. The barrier is the top of the path over the polar form, with that form's lattice held. Polarisations, energies and gaps weren't checked against measurements. r²SCAN+rVV10's polar displacements are 21% off those measured in bulk crystals."], "members": [{"member": "NbOBr₂", "r²SCAN+rVV10": 0.112, "r²SCAN": 0.129, "PBEsol": 0.101, "LDA": 0.005}, {"member": "TaOBr₂", "r²SCAN+rVV10": 0.0, "r²SCAN": 0.0, "PBEsol": 0.0, "LDA": 0.0}, {"member": "TiOBr₂", "r²SCAN+rVV10": 0.184, "r²SCAN": 0.198, "PBEsol": 0.173, "LDA": 0.133}], "agreement": {"margin": 0.01, "all methods": {"on_each_member's_sign": {"agree": 1, "disagree": 0, "too_close_to_tell": 2}, "on_each_pair's_order": {"agree": 2, "disagree": 0, "too_close_to_tell": 1}}, "r²SCAN against r²SCAN+rVV10": {"on_each_member's_sign": {"agree": 2, "disagree": 0, "too_close_to_tell": 1}, "on_each_pair's_order": {"agree": 3, "disagree": 0}, "mean_difference": 0.0103, "mean_absolute_difference_as_percent_of_the_mean_size": 10.5, "mean_absolute_difference_in_changes_between_members_as_percent_of_their_mean_size": 9.2}, "PBEsol against r²SCAN+rVV10": {"on_each_member's_sign": {"agree": 2, "disagree": 0, "too_close_to_tell": 1}, "on_each_pair's_order": {"agree": 3, "disagree": 0}, "mean_difference": -0.00733, "mean_absolute_difference_as_percent_of_the_mean_size": 7.4, "mean_absolute_difference_in_changes_between_members_as_percent_of_their_mean_size": 6.0}, "LDA against r²SCAN+rVV10": {"on_each_member's_sign": {"agree": 1, "disagree": 0, "too_close_to_tell": 2}, "on_each_pair's_order": {"agree": 2, "disagree": 0, "too_close_to_tell": 1}, "mean_difference": -0.0527, "mean_absolute_difference_as_percent_of_the_mean_size": 53.4, "mean_absolute_difference_in_changes_between_members_as_percent_of_their_mean_size": 58.2}}}, {"quantity": "the gap, in eV", "methods_and_checks": ["Plane-wave PAW DFT in VASP, for free-standing layers with static nuclei, each in its method's own structure. Any values in HSE06 or the RPA are instead single points on the r²SCAN+rVV10 structures. Each layer's type of structure is assumed, and it may never have been made in that form. The layer has metal–oxygen chains along x, which halogens bridge along y, in a rectangular cell of 8 atoms. Its polar shift is the metals' along x, from midway between their oxygens. The pairing is the difference between the long and short metal–metal distances along y. The barrier is the top of the path over the polar form, with that form's lattice held. Polarisations, energies and gaps weren't checked against measurements. r²SCAN+rVV10's polar displacements are 21% off those measured in bulk crystals."], "members": [{"member": "NbOBr₂", "r²SCAN+rVV10": 1.096, "r²SCAN": 1.121, "PBEsol": 0.8, "PBEsol with spin–orbit coupling": 0.795, "LDA": 0.678, "HSE06": 1.822}, {"member": "TaOBr₂", "r²SCAN+rVV10": 1.201, "r²SCAN": 1.186, "PBEsol": 0.872, "PBEsol with spin–orbit coupling": 0.844, "LDA": 0.854, "HSE06": 1.86}, {"member": "TiOBr₂", "r²SCAN+rVV10": 1.635, "r²SCAN": 1.683, "PBEsol": 1.28, "PBEsol with spin–orbit coupling": 1.263, "LDA": 1.113, "HSE06": 2.603}], "agreement": {"margin": 0.02, "all methods": {"on_each_member's_sign": {"agree": 3, "disagree": 0}, "on_each_pair's_order": {"agree": 3, "disagree": 0}}, "r²SCAN against r²SCAN+rVV10": {"on_each_member's_sign": {"agree": 3, "disagree": 0}, "on_each_pair's_order": {"agree": 3, "disagree": 0}, "mean_difference": 0.0193, "mean_absolute_difference_as_percent_of_the_mean_size": 2.2, "mean_absolute_difference_in_changes_between_members_as_percent_of_their_mean_size": 11.7}, "PBEsol against r²SCAN+rVV10": {"on_each_member's_sign": {"agree": 3, "disagree": 0}, "on_each_pair's_order": {"agree": 3, "disagree": 0}, "mean_difference": -0.327, "mean_absolute_difference_as_percent_of_the_mean_size": 24.9, "mean_absolute_difference_in_changes_between_members_as_percent_of_their_mean_size": 10.9}, "PBEsol with spin–orbit coupling against r²SCAN+rVV10": {"on_each_member's_sign": {"agree": 3, "disagree": 0}, "on_each_pair's_order": {"agree": 3, "disagree": 0}, "mean_difference": -0.343, "mean_absolute_difference_as_percent_of_the_mean_size": 26.2, "mean_absolute_difference_in_changes_between_members_as_percent_of_their_mean_size": 13.2}, "LDA against r²SCAN+rVV10": {"on_each_member's_sign": {"agree": 3, "disagree": 0}, "on_each_pair's_order": {"agree": 3, "disagree": 0}, "mean_difference": -0.429, "mean_absolute_difference_as_percent_of_the_mean_size": 32.7, "mean_absolute_difference_in_changes_between_members_as_percent_of_their_mean_size": 32.5}, "HSE06 against r²SCAN+rVV10": {"on_each_member's_sign": {"agree": 3, "disagree": 0}, "on_each_pair's_order": {"agree": 3, "disagree": 0}, "mean_difference": 0.784, "mean_absolute_difference_as_percent_of_the_mean_size": 59.8, "mean_absolute_difference_in_changes_between_members_as_percent_of_their_mean_size": 57.3}}}]}